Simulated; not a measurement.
{"formula": "Nb2Pt3", "space_group": "Immm", "property": "surface energy and work function", "of": {"face": "(0 1 1)", "termination": "half a plane of Pt, with Pt at 0.76 Å and Nb at 1.52 Å beneath it as cut"}, "method": {"name": "r²SCAN on a slab", "program": "dft", "known_error": "In our r²SCAN tests, work functions were 0.2 eV too low on average and up to 0.7 (37 faces of 16 crystals), and five elements' mean surface energies within 21% of measurement; compounds' are untested."}, "notes": ["The surface stress is rough: in our test on one face of a metal, it went from 0.8 to 1.9 N/m with the mesh and the thickness.", "The cut leaves half of one plane on each side, and a face that ends in a whole plane can have very different values.", "The cut breaks 38.5 Nb–Pt (2.77 to 2.88 Å) and 14.5 Pt–Pt (2.82 to 2.87 Å) bonds per nm², for the two new faces together.", "The slab is bare and stoichiometric. A learned potential (PET-OMat) chose its cut and starting positions, from which r²SCAN relaxed it. A reconstruction may have been missed, and no other thickness was tried.", "The values leave out spin–orbit coupling."], "values": {"surface_energy_J_per_m2": 2.68, "work_function_eV": 4.85, "tensile_surface_stress_averaged_over_directions_N_per_m": 2.9, "outer_atoms_move_out_from_slab_middle_A": {"Pt": -0.27}}, "structure": {"cell": {"a": 2.797, "b": 4.018, "c": 14.283}, "sites": [["Nb", "4i", 0, 0, 0.3934], ["Pt", "2a", 0, 0, 0], ["Pt", "4i", 0, 0, 0.1977]], "relaxed_in": "r²SCAN", "starting_structure": "a calculated one from the Alexandria database", "slab": {"atoms": 40, "thickness_A": 15.5, "surface_cell": {"a": 2.8, "b": 14.84, "gamma": 90.0}}}, "ground_state": {"method": "r²SCAN", "program": "dft", "energy_above_hull_meV_per_atom": 21, "magnetic_order": "none"}, "notes_on_the_results": {"notes": ["Another cut of this face gives 2.69 J/m², as the mean of its two sides."]}, "run_times": {"this_property": ["The learned potential PET-OMat, first guess at the structure, which DFT may not use (5 atoms): 13 s on 4 vCPUs (AMD EPYC).", "The learned potential PET-OMat, screening and relaxations of candidate slabs, 3 runs (at most 112 atoms): from 19 s (1 face) to 64 s (13 faces) on 16 vCPUs (Intel Xeon), summing to 1.9 min.", "r²SCAN relaxation in a fixed cell (30 atoms, 64 k-points, cell with vacuum, 5 steps): 4 s on one H100 GPU.", "r²SCAN relaxation in a fixed cell (10 atoms, 117 k-points, cell with vacuum, 5 steps): 31 s on 4 vCPUs (Intel Xeon Platinum 8488C).", "r²SCAN relaxation in a fixed cell, 2 runs (cell with vacuum, 5 steps): 45 s (20 atoms, 65 k-points) and 48 s (40 atoms, 39 k-points) on 16 vCPUs (AMD EPYC).", "r²SCAN single point, 5 runs: from 23 s (10 atoms, 280 k-points, cell with vacuum) to 3.5 min (30 atoms, 144 k-points, cell with vacuum) on 4 vCPUs, summing to 7.4 min.", "r²SCAN single point, 3 runs: from 32 s (10 atoms, 1,360 k-points) to 85 s (20 atoms, 160 k-points, cell with vacuum) on 16 vCPUs, summing to 2.8 min.", "Together these used 2.2 vCPU-hours and 4 s of an H100.", "These runs were for 4 cuts of its faces together."]}}